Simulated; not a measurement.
{"material": "TiAl on ZnS(110)", "family": "semiconductors under one contact", "design": {"semiconductor": "ZnS", "face": "(110)", "contact": "TiAl"}, "name": "TiAl on ZnS(110)", "semiconductor": "ZnS", "semiconductor_face": "(110)", "contact": "TiAl", "contact_structure": "L1₀", "contact_space_group": "P4/mmm", "spin": "none, so any magnetic order is left out", "terminating_element": null, "segregated_element": null, "method": "Periodic cells of alternating semiconductor and contact, each with two interfaces and its own orientation of the contact, which takes the strain. The learned potential PET-MAD chose each cell's endings and arrangement. Our DFT code then relaxed all but the semiconductor's middle in r²SCAN (PAW, 480 eV). A barrier joins r²SCAN's Fermi level to the bulk's HSE06 band edges through the electrostatic potential in that middle, with spin–orbit coupling in the valence edge. It and the interface energy are means of the cell's two interfaces. The interface energy is against the bulk semiconductor and the strained contact, whose strain energy is the learned potential's, at the chemical potentials given, which are in the middle of any range that is left free, and against the pure element for any added atoms. That with no reservoir has each cell at the potentials that favour it least, of those that the two crystals allow. A relaxation has settled once its forces are under 0.12 eV/Å and the next step promises under 0.03 eV, or once they are under 0.35 eV/Å and two steps have gained under 0.03 eV.", "check_against_measurements": {"summary": "The calculated electron barriers were compared with 84 published values, for cleanly laid metals and a few silicides on 16 semiconductors, and their difference between two semiconductors under one contact was 0.42 eV off (root mean square), or 0.38 eV without two partly finished cases. Diamond, SiC, GaN and ZnO were then set aside, as their barriers had been 0.6 to 1.2 eV off in separate checks of changing the contact, and on the other eleven it was 0.30 eV off, against 0.58 eV for predicting none, with barriers that were 0.16 eV too low on average, and nearly 0.4 eV on ZnS, ZnTe and CdTe. The difference between two contacts on one III–V crystal was worse than predicting none, and so was that between two nitrides or other such compounds on Si or Ge. On Ge, counting a later comparison, six of the seven contacts that were calculated under 0.35 eV measure 0.49 to 0.60. The ordered alloys, InAs, GaSb, AlSb, AlP, BP, BAs, BeTe, CdSe, the polar faces of CdS, compound contacts on any of these but Si and Ge, hole barriers, interface energies and the effect of changing the face are unchecked.", "properties": {"electron barrier": {"bar": "missed, with an error in a change of 0.42 eV, against a bar of 0.40 and 1.50 for predicting no change, once two partly finished cases are counted", "least_change_taken_as_resolved": "0.45 eV"}}, "failed": {"a barrier's change between two contacts on one III–V crystal": "an error in a change of 0.22 eV, against a bar of 0.40 and 0.17 for predicting no change", "a barrier's change between two nitrides or other such compounds on Si or Ge": "an error in a change of 0.36 eV, against a bar of 0.40 and 0.26 for predicting no change"}}, "notes": ["every interface is clean and at 0 K; the search lets the outer 3 to 4 Å of each crystal mix, which for a reactive metal can take up most or all of the contact, as that may be only 11 Å thick", "the search is short and can miss the lowest arrangement, and the barriers have no image lowering or band bending", "the k-mesh is shifted to leave out the zone's centre, so states at a band's very edge aren't sampled; a negative barrier means that the Fermi level lies in the band, and its size is rough", "VASP supplied the band edges' small steps from the k-mesh to the true extrema, and the spin–orbit shift"], "caution": "Some of these results are doubtful; see the notes after them.", "electron_barrier_eV": 0.72, "hole_barrier_eV": 2.63, "hse06_band_gap_eV": 3.36, "interface_energy_J_per_m2": 0.21, "interface_energy_with_no_reservoir_J_per_m2": 1.35, "values_are": "means over the cells", "cells_without_a_result": 0, "barrier_standard_error_eV": 0.2, "barrier_standard_error_is": "from these cells' scatter", "chemical_potentials_against_the_elements_eV": {"Zn": -0.98, "S": -0.98, "Ti": -0.45, "Al": -0.45}, "cells": [{"contact_face": "(001)", "contact_strains_percent": [1.7, -4.2], "area_angstrom2": 61.6, "formula": "Al24S45Ti31Zn38", "electron_barrier_eV": 1.02, "hole_barrier_eV": 2.34, "interface_energy_J_per_m2": 0.14, "rough_electron_barriers_at_the_semiconductors_upper_and_lower_faces_from_the_field_in_its_middle_eV": [1.47, 0.57], "depth_of_the_deepest_atom_whose_bonding_differs_from_the_bulks_angstrom": 4.2, "k_mesh": [6, 2, 1], "largest_force_eV_per_angstrom": 0.073, "relaxation_settled": true, "thickest_mixed_layer_angstrom": 0.3, "contact_atoms": 55, "contact_atoms_over_3.6_angstrom_from_the_semiconductors": 34, "structure_from_the_learned_potential": {"lattice_angstrom": [[0.0, 5.388, 0.0], [-11.43, 0.0, 0.0], [1.458, -1.786, 40.742]], "species": ["Al", "Al", "Al", "Al", "Al", "Al", "Al", "Al", "Ti", "Ti", "Ti", "Ti", "S", "Ti", "Ti", "Ti", "S", "S", "S", "S", "S", "S", "Zn", "Zn", "Zn", "Zn", "Zn", "S", "S", "S", "Zn", "S", "S", "S", "Zn", "Zn", "Zn", "S", "S", "S", "Zn", "Zn", "Zn", "S", "S", "S", "Zn", "Zn", "Zn", "S", "S", "S", "Zn", "Zn", "Zn", "S", "S", "S", "Zn", "Zn", "Zn", "S", "S", "S", "Zn", "Zn", "Zn", "S", "S", "S", "Zn", "Zn", "Zn", "S", "S", "S", "Zn", "Zn", "Zn", "Zn", "S", "Zn", "Zn", "S", "S", "Zn", "S", "S", "S", "Zn", "Zn", "S", "Zn", "Zn", "S", "S", "S", "S", "Ti", "Ti", "Ti", "Ti", "Ti", "Ti", "Ti", "Ti", "Al", "Al", "Al", "Al", "Al", "Al", "Al", "Al", "Ti", "Ti", "Ti", "Ti", "Ti", "Ti", "Ti", "Ti", "Al", "Al", "Al", "Al", "Al", "Al", "Al", "Al", "Ti", "Ti", "Ti", "Ti", "Ti", "Ti", "Ti", "Ti"], "cartesian_positions_angstrom": [[-7.681, 0.832, -14.882], [-1.956, 0.867, -14.842], [-1.94, 3.559, -14.826], [-10.446, 3.518, -14.755], [-7.688, 3.502, -14.743], [-10.432, 0.846, -14.714], [-4.853, 3.566, -14.694], [-4.823, 0.902, -14.694], [-0.592, 4.915, -12.886], [-0.532, 2.196, -12.829], [-3.318, 4.916, -12.794], [-3.187, 2.239, -12.786], [-7.164, 0.715, -12.622], [-9.122, 4.768, -12.604], [-9.106, 2.146, -12.251], [-5.916, 2.565, -12.089], [-10.886, 3.624, -11.218], [-1.847, 0.785, -11.037], [-4.053, 3.561, -10.999], [-7.658, 3.636, -10.976], [-9.487, 1.232, -9.695], [-5.729, 1.301, -9.649], [-11.356, 5.313, -9.671], [-3.843, 5.408, -9.648], [-7.591, 5.33, -9.366], [-9.506, 2.618, -7.784], [-5.704, 2.649, -7.736], [-11.42, 4.068, -7.69], [-3.818, 4.13, -7.647], [-7.616, 3.967, -7.525], [-1.919, 3.01, -7.234], [-1.897, 1.318, -5.741], [-9.526, 1.372, -5.776], [-5.719, 1.376, -5.753], [-11.366, -0.011, -5.712], [-7.623, 0.005, -5.688], [-3.866, 0.017, -5.68], [-11.43, 4.041, -3.81], [-7.62, 4.041, -3.81], [-3.81, 4.041, -3.81], [-9.525, 2.694, -3.81], [-5.715, 2.694, -3.81], [-1.905, 2.694, -3.81], [-9.525, 1.347, -1.905], [-5.715, 1.347, -1.905], [-1.905, 1.347, -1.905], [-7.62, 0.0, -1.905], [-3.81, 0.0, -1.905], [-11.43, 0.0, -1.905], [-7.62, 4.041, 0.0], [-3.81, 4.041, 0.0], [-11.43, 4.041, 0.0], [-5.715, 2.694, 0.0], [-1.905, 2.694, 0.0], [-9.525, 2.694, 0.0], [-5.715, 1.347, 1.905], [-1.905, 1.347, 1.905], [-9.525, 1.347, 1.905], [-3.81, 0.0, 1.905], [-11.43, 0.0, 1.905], [-7.62, 0.0, 1.905], [-3.81, 4.041, 3.81], [-11.43, 4.041, 3.81], [-7.62, 4.041, 3.81], [-1.905, 2.694, 3.81], [-9.525, 2.694, 3.81], [-5.715, 2.694, 3.81], [-1.906, 1.342, 5.707], [-9.537, 1.356, 5.722], [-5.705, 1.357, 5.722], [-11.426, -0.007, 5.728], [-7.62, 0.027, 5.685], [-3.814, -0.007, 5.728], [-7.622, 4.045, 7.541], [-3.805, 4.042, 7.647], [-0.007, 4.042, 7.646], [-1.906, 2.678, 7.61], [-5.718, 2.704, 7.646], [-9.525, 2.703, 7.647], [-7.623, 5.423, 9.399], [-1.907, 1.227, 9.495], [-3.904, 5.371, 9.585], [-11.341, 5.372, 9.585], [-5.723, 1.4, 9.582], [-9.522, 1.4, 9.583], [-1.905, 2.882, 11.001], [-7.622, 4.323, 11.332], [-3.87, 3.916, 11.445], [-11.373, 3.92, 11.448], [-6.053, 2.719, 11.523], [-9.19, 2.72, 11.522], [-7.619, 1.793, 13.29], [-3.249, 4.54, 13.584], [-0.58, 4.539, 13.583], [-0.282, 1.73, 14.12], [-3.537, 1.73, 14.122], [-9.358, 4.479, 14.191], [-5.887, 4.481, 14.194], [-7.623, 0.436, 15.335], [-7.623, 3.129, 15.356], [-1.906, 3.089, 15.595], [-1.906, 0.412, 15.627], [-10.527, 3.105, 15.78], [-4.717, 3.107, 15.787], [-10.518, 0.413, 15.804], [-4.726, 0.414, 15.811], [-6.276, 1.765, 17.643], [-8.977, 1.764, 17.649], [-8.989, 4.456, 17.713], [-6.267, 4.457, 17.707], [-0.534, 4.45, 17.735], [-3.268, 4.451, 17.733], [-0.527, 1.762, 17.768], [-3.276, 1.763, 17.765], [-10.465, 0.413, 19.761], [-7.62, 0.412, 19.804], [-4.778, 0.414, 19.739], [-1.905, 0.414, 19.836], [-10.467, 3.106, 19.769], [-7.621, 3.102, 19.795], [-4.777, 3.107, 19.746], [-1.906, 3.11, 19.841], [-0.458, 1.763, 21.866], [-9.056, 1.755, 21.845], [-6.172, 1.755, 21.844], [-3.367, 1.765, 21.852], [-0.458, 4.459, 21.866], [-9.055, 4.445, 21.846], [-6.172, 4.445, 21.848], [-3.367, 4.461, 21.855], [-10.442, 0.412, 23.927], [-7.61, 0.392, 23.884], [-4.774, 0.416, 23.96], [-1.928, 0.43, 23.915], [-10.466, 3.108, 23.922], [-7.613, 3.077, 23.92], [-4.764, 3.112, 23.952], [-1.937, 3.123, 23.914]]}, "structure_relaxed_in_r2scan": {"lattice_angstrom": [[0.0, 5.388, 0.0], [-11.43, 0.0, 0.0], [1.408, -1.871, 40.727]], "species": ["Al", "Al", "Al", "Al", "Al", "Al", "Al", "Al", "Ti", "Ti", "Ti", "Ti", "S", "Ti", "Ti", "Ti", "S", "S", "S", "S", "S", "S", "Zn", "Zn", "Zn", "Zn", "Zn", "S", "S", "S", "Zn", "S", "S", "S", "Zn", "Zn", "Zn", "S", "S", "S", "Zn", "Zn", "Zn", "S", "S", "S", "Zn", "Zn", "Zn", "S", "S", "S", "Zn", "Zn", "Zn", "S", "S", "S", "Zn", "Zn", "Zn", "S", "S", "S", "Zn", "Zn", "Zn", "S", "S", "S", "Zn", "Zn", "Zn", "S", "S", "S", "Zn", "Zn", "Zn", "Zn", "S", "Zn", "Zn", "S", "S", "Zn", "S", "S", "S", "Zn", "Zn", "S", "Zn", "Zn", "S", "S", "S", "S", "Ti", "Ti", "Ti", "Ti", "Ti", "Ti", "Ti", "Ti", "Al", "Al", "Al", "Al", "Al", "Al", "Al", "Al", "Ti", "Ti", "Ti", "Ti", "Ti", "Ti", "Ti", "Ti", "Al", "Al", "Al", "Al", "Al", "Al", "Al", "Al", "Ti", "Ti", "Ti", "Ti", "Ti", "Ti", "Ti", "Ti"], "cartesian_positions_angstrom": [[-7.618, 0.943, -14.852], [-1.93, 0.933, -14.858], [-1.919, 3.632, -14.843], [-10.41, 3.588, -14.771], [-7.634, 3.602, -14.798], [-10.389, 0.922, -14.704], [-4.755, 3.66, -14.833], [-4.746, 0.984, -14.768], [-0.605, 5.003, -12.903], [-0.496, 2.289, -12.887], [-3.391, 4.925, -12.852], [-3.159, 2.272, -12.828], [-7.098, 0.749, -12.608], [-9.084, 4.786, -12.628], [-9.111, 2.153, -12.28], [-6.053, 2.802, -12.575], [-10.852, 3.679, -11.263], [-1.893, 0.793, -11.044], [-4.251, 3.534, -11.124], [-7.645, 3.626, -11.017], [-9.492, 1.228, -9.666], [-5.746, 1.24, -9.485], [-11.383, 5.334, -9.721], [-3.94, 5.312, -9.697], [-7.59, 5.287, -9.359], [-9.518, 2.604, -7.776], [-5.708, 2.604, -7.666], [-11.431, 4.064, -7.7], [-3.81, 4.069, -7.651], [-7.63, 3.931, -7.499], [-1.907, 2.98, -7.212], [-1.899, 1.296, -5.715], [-9.533, 1.362, -5.756], [-5.724, 1.343, -5.691], [-11.364, -0.021, -5.728], [-7.635, -0.006, -5.701], [-3.871, -0.007, -5.712], [-11.43, 4.041, -3.81], [-7.62, 4.041, -3.81], [-3.81, 4.041, -3.81], [-9.525, 2.694, -3.81], [-5.715, 2.694, -3.81], [-1.905, 2.694, -3.81], [-9.525, 1.347, -1.905], [-5.715, 1.347, -1.905], [-1.905, 1.347, -1.905], [-7.62, 0.0, -1.905], [-3.81, 0.0, -1.905], [-11.43, 0.0, -1.905], [-7.62, 4.041, 0.0], [-3.81, 4.041, 0.0], [-11.43, 4.041, 0.0], [-5.715, 2.694, 0.0], [-1.905, 2.694, 0.0], [-9.525, 2.694, 0.0], [-5.715, 1.347, 1.905], [-1.905, 1.347, 1.905], [-9.525, 1.347, 1.905], [-3.81, 0.0, 1.905], [-11.43, 0.0, 1.905], [-7.62, 0.0, 1.905], [-3.81, 4.041, 3.81], [-11.43, 4.041, 3.81], [-7.62, 4.041, 3.81], [-1.905, 2.694, 3.81], [-9.525, 2.694, 3.81], [-5.715, 2.694, 3.81], [-1.905, 1.342, 5.708], [-9.534, 1.358, 5.724], [-5.706, 1.358, 5.725], [-11.424, -0.006, 5.736], [-7.62, 0.027, 5.691], [-3.816, -0.006, 5.736], [-7.62, 4.039, 7.539], [-3.802, 4.047, 7.653], [-0.009, 4.047, 7.652], [-1.905, 2.678, 7.612], [-5.71, 2.707, 7.655], [-9.531, 2.707, 7.655], [-7.62, 5.431, 9.385], [-1.905, 1.232, 9.492], [-3.904, 5.381, 9.597], [-11.336, 5.382, 9.597], [-5.721, 1.402, 9.578], [-9.518, 1.403, 9.578], [-1.905, 2.896, 10.995], [-7.619, 4.314, 11.302], [-3.864, 3.931, 11.455], [-11.375, 3.931, 11.454], [-6.049, 2.716, 11.545], [-9.19, 2.716, 11.545], [-7.619, 1.804, 13.314], [-3.268, 4.544, 13.612], [-0.538, 4.542, 13.613], [-0.284, 1.717, 14.123], [-3.524, 1.716, 14.119], [-9.319, 4.471, 14.2], [-5.922, 4.473, 14.204], [-7.626, 0.435, 15.372], [-7.62, 3.14, 15.424], [-1.904, 3.084, 15.582], [-1.904, 0.404, 15.619], [-10.543, 3.11, 15.775], [-4.692, 3.11, 15.767], [-10.53, 0.398, 15.819], [-4.709, 0.398, 15.814], [-6.248, 1.763, 17.635], [-8.988, 1.763, 17.636], [-8.985, 4.455, 17.705], [-6.248, 4.456, 17.71], [-0.526, 4.446, 17.74], [-3.287, 4.446, 17.741], [-0.533, 1.76, 17.764], [-3.279, 1.762, 17.766], [-10.457, 0.412, 19.722], [-7.621, 0.414, 19.798], [-4.784, 0.418, 19.724], [-1.906, 0.41, 19.802], [-10.454, 3.104, 19.747], [-7.621, 3.096, 19.749], [-4.78, 3.108, 19.771], [-1.9, 3.111, 19.792], [-0.44, 1.761, 21.832], [-9.058, 1.755, 21.831], [-6.19, 1.758, 21.829], [-3.362, 1.764, 21.818], [-0.442, 4.458, 21.833], [-9.061, 4.442, 21.827], [-6.19, 4.451, 21.819], [-3.354, 4.466, 21.826], [-10.442, 0.406, 23.938], [-7.627, 0.39, 23.853], [-4.777, 0.417, 23.946], [-1.909, 0.43, 23.863], [-10.463, 3.105, 23.916], [-7.611, 3.082, 23.952], [-4.768, 3.13, 23.862], [-1.922, 3.121, 23.87]]}}, {"contact_face": "(110)", "contact_strains_percent": [-4.2, -6.3], "area_angstrom2": 41.1, "formula": "Al16S28Ti20Zn24", "electron_barrier_eV": 0.22, "hole_barrier_eV": 3.14, "interface_energy_J_per_m2": -0.25, "k_mesh": [4, 4, 1], "largest_force_eV_per_angstrom": 0.026, "relaxation_settled": true, "thickest_mixed_layer_angstrom": 0.0, "contact_atoms": 36, "contact_atoms_over_3.6_angstrom_from_the_semiconductors": 20, "structure_from_the_learned_potential": {"lattice_angstrom": [[3.81, 5.388, 0.0], [-3.81, 5.388, 0.0], [1.906, -0.011, 37.703]], "species": ["Ti", "Ti", "Ti", "Ti", "Al", "Al", "Al", "Al", "Ti", "Ti", "Ti", "Ti", "S", "S", "S", "S", "Zn", "Zn", "Zn", "Zn", "S", "S", "Zn", "Zn", "S", "S", "S", "S", "Zn", "Zn", "S", "S", "Zn", "Zn", "S", "S", "Zn", "Zn", "S", "S", "Zn", "Zn", "S", "S", "Zn", "Zn", "S", "S", "Zn", "Zn", "S", "S", "Zn", "Zn", "S", "S", "Zn", "Zn", "Zn", "Zn", "S", "S", "S", "S", "Ti", "Ti", "Ti", "Ti", "Al", "Al", "Al", "Al", "Ti", "Ti", "Ti", "Ti", "Al", "Al", "Al", "Al", "Ti", "Ti", "Ti", "Ti", "Al", "Al", "Al", "Al"], "cartesian_positions_angstrom": [[0.003, 8.058, -16.871], [0.004, 2.67, -16.871], [0.004, 5.35, -16.867], [0.003, 10.738, -16.867], [1.908, 6.699, -15.52], [-1.902, 6.7, -15.52], [-1.902, 4.005, -15.418], [1.908, 4.005, -15.416], [0.003, 2.652, -13.927], [0.006, 8.04, -13.927], [0.005, 5.32, -13.894], [0.008, 10.708, -13.894], [1.91, 6.659, -12.992], [-1.9, 6.662, -12.992], [0.007, 4.096, -11.648], [0.008, 9.484, -11.648], [-1.896, 2.851, -11.215], [1.914, 2.853, -11.215], [0.002, 10.802, -9.577], [0.002, 5.414, -9.577], [-1.902, 6.743, -9.492], [1.908, 6.742, -9.492], [1.907, 8.09, -7.572], [-1.903, 8.09, -7.572], [0.002, 9.437, -7.684], [0.002, 4.049, -7.684], [-1.905, 6.727, -5.713], [1.905, 6.726, -5.713], [-3.809, 5.377, -5.718], [0.001, 5.377, -5.718], [0.0, 9.429, -3.81], [0.0, 4.041, -3.81], [1.905, 2.694, -3.81], [1.905, 8.082, -3.81], [-1.905, 6.735, -1.905], [1.905, 6.735, -1.905], [0.0, 0.0, -1.905], [0.0, 5.388, -1.905], [0.0, 9.429, 0.0], [0.0, 4.041, 0.0], [-1.905, 8.082, 0.0], [-1.905, 2.694, 0.0], [-1.905, 6.735, 1.905], [1.905, 6.735, 1.905], [-3.81, 5.388, 1.905], [0.0, 5.388, 1.905], [0.0, 9.429, 3.81], [0.0, 4.041, 3.81], [1.905, 2.694, 3.81], [-1.905, 2.694, 3.81], [-1.905, 6.749, 5.773], [1.905, 6.749, 5.773], [-3.809, 5.403, 5.67], [0.0, 5.403, 5.67], [-0.0, 9.437, 7.587], [-0.0, 4.049, 7.587], [1.904, 8.108, 7.67], [-1.905, 8.108, 7.67], [0.006, 10.936, 9.31], [0.006, 5.548, 9.31], [1.909, 6.79, 9.741], [-1.9, 6.79, 9.741], [0.0, 9.353, 11.085], [0.0, 3.965, 11.084], [-1.901, 8.013, 11.987], [1.909, 8.013, 11.987], [1.906, 5.347, 12.017], [-1.903, 5.347, 12.017], [0.002, 1.307, 13.506], [0.002, 6.695, 13.507], [0.002, 9.39, 13.612], [0.002, 4.002, 13.612], [1.909, 8.037, 14.956], [-1.901, 8.037, 14.956], [1.908, 5.356, 14.962], [-1.902, 5.356, 14.962], [0.004, 9.39, 16.438], [0.003, 1.31, 16.424], [0.004, 4.003, 16.438], [0.003, 6.698, 16.424], [-1.901, 5.35, 17.898], [-1.901, 8.044, 17.896], [1.909, 5.35, 17.898], [1.909, 8.044, 17.896], [0.004, 9.39, 19.366], [0.004, 1.307, 19.352], [0.004, 4.002, 19.367], [0.004, 6.694, 19.352]]}, "structure_relaxed_in_r2scan": {"lattice_angstrom": [[3.81, 5.388, 0.0], [-3.81, 5.388, 0.0], [1.904, -0.005, 37.708]], "species": ["Ti", "Ti", "Ti", "Ti", "Al", "Al", "Al", "Al", "Ti", "Ti", "Ti", "Ti", "S", "S", "S", "S", "Zn", "Zn", "Zn", "Zn", "S", "S", "Zn", "Zn", "S", "S", "S", "S", "Zn", "Zn", "S", "S", "Zn", "Zn", "S", "S", "Zn", "Zn", "S", "S", "Zn", "Zn", "S", "S", "Zn", "Zn", "S", "S", "Zn", "Zn", "S", "S", "Zn", "Zn", "S", "S", "Zn", "Zn", "Zn", "Zn", "S", "S", "S", "S", "Ti", "Ti", "Ti", "Ti", "Al", "Al", "Al", "Al", "Ti", "Ti", "Ti", "Ti", "Al", "Al", "Al", "Al", "Ti", "Ti", "Ti", "Ti", "Al", "Al", "Al", "Al"], "cartesian_positions_angstrom": [[-0.001, 8.056, -16.854], [-0.0, 2.668, -16.854], [-0.0, 5.358, -16.849], [-0.001, 10.746, -16.849], [1.904, 6.696, -15.513], [-1.906, 6.696, -15.513], [-1.906, 4.004, -15.394], [1.904, 4.004, -15.393], [-0.002, 2.626, -13.962], [-0.001, 8.014, -13.962], [-0.0, 5.311, -13.904], [0.001, 10.699, -13.904], [1.904, 6.646, -13.005], [-1.906, 6.647, -13.005], [-0.001, 4.097, -11.577], [-0.001, 9.485, -11.577], [-1.906, 2.82, -11.267], [1.904, 2.821, -11.266], [-0.001, 10.789, -9.592], [-0.001, 5.401, -9.592], [-1.906, 6.738, -9.476], [1.904, 6.738, -9.476], [1.905, 8.088, -7.585], [-1.905, 8.088, -7.585], [-0.0, 9.438, -7.657], [-0.0, 4.05, -7.657], [-1.905, 6.729, -5.701], [1.905, 6.729, -5.701], [-3.81, 5.378, -5.731], [-0.0, 5.378, -5.731], [0.0, 9.429, -3.81], [0.0, 4.041, -3.81], [1.905, 2.694, -3.81], [1.905, 8.082, -3.81], [-1.905, 6.735, -1.905], [1.905, 6.735, -1.905], [0.0, 0.0, -1.905], [0.0, 5.388, -1.905], [0.0, 9.429, 0.0], [0.0, 4.041, 0.0], [-1.905, 8.082, 0.0], [-1.905, 2.694, 0.0], [-1.905, 6.735, 1.905], [1.905, 6.735, 1.905], [-3.81, 5.388, 1.905], [0.0, 5.388, 1.905], [0.0, 9.429, 3.81], [0.0, 4.041, 3.81], [1.905, 2.694, 3.81], [-1.905, 2.694, 3.81], [-1.905, 6.757, 5.746], [1.904, 6.757, 5.746], [-3.81, 5.408, 5.687], [-0.0, 5.408, 5.687], [-0.001, 9.44, 7.573], [-0.001, 4.052, 7.573], [1.904, 8.101, 7.685], [-1.906, 8.101, 7.685], [-0.001, 10.907, 9.365], [-0.001, 5.519, 9.365], [1.904, 6.795, 9.672], [-1.906, 6.795, 9.672], [-0.001, 9.339, 11.1], [-0.001, 3.951, 11.1], [-1.905, 8.004, 11.999], [1.904, 8.004, 11.999], [1.903, 5.32, 12.055], [-1.907, 5.32, 12.055], [-0.001, 1.307, 13.487], [-0.001, 6.695, 13.487], [-0.001, 9.387, 13.606], [-0.001, 3.999, 13.606], [1.904, 8.047, 14.943], [-1.906, 8.047, 14.943], [1.904, 5.358, 14.947], [-1.906, 5.358, 14.947], [-0.001, 9.394, 16.435], [-0.001, 1.316, 16.421], [-0.001, 4.005, 16.435], [-0.001, 6.704, 16.421], [-1.906, 5.354, 17.9], [-1.906, 8.048, 17.902], [1.904, 5.354, 17.9], [1.904, 8.048, 17.902], [-0.001, 9.397, 19.38], [-0.001, 1.311, 19.366], [-0.001, 4.009, 19.38], [-0.001, 6.699, 19.366]]}}, {"contact_face": "(111)", "contact_strains_percent": [2.8, -4.2], "area_angstrom2": 82.1, "formula": "Al32S62Ti35Zn53", "electron_barrier_eV": 0.59, "hole_barrier_eV": 2.77, "interface_energy_J_per_m2": 0.6, "rough_electron_barriers_at_the_semiconductors_upper_and_lower_faces_from_the_field_in_its_middle_eV": [0.47, 0.72], "k_mesh": [6, 2, 1], "largest_force_eV_per_angstrom": 0.051, "relaxation_settled": true, "thickest_mixed_layer_angstrom": 0.0, "contact_atoms": 67, "contact_atoms_over_3.6_angstrom_from_the_semiconductors": 41, "structure_from_the_learned_potential": {"lattice_angstrom": [[0.0, 5.388, 0.0], [-15.24, 0.0, 0.0], [5.287, -1.063, 41.732]], "species": ["Al", "Al", "Al", "Al", "Al", "Al", "Ti", "Ti", "Ti", "Ti", "Ti", "Ti", "Al", "Al", "Al", "Al", "Al", "Al", "Ti", "Ti", "Ti", "Ti", "Ti", "Ti", "S", "S", "S", "S", "S", "S", "Zn", "S", "S", "S", "S", "Zn", "Zn", "Zn", "Zn", "Zn", "S", "S", "Zn", "S", "S", "Zn", "Zn", "Zn", "Zn", "Zn", "Zn", "S", "S", "S", "S", "S", "S", "S", "S", "Zn", "Zn", "Zn", "Zn", "S", "S", "S", "S", "Zn", "Zn", "Zn", "Zn", "S", "S", "S", "S", "Zn", "Zn", "Zn", "Zn", "S", "S", "S", "S", "Zn", "Zn", "Zn", "Zn", "S", "S", "S", "S", "Zn", "Zn", "Zn", "Zn", "S", "S", "S", "S", "Zn", "Zn", "Zn", "Zn", "S", "S", "S", "S", "Zn", "Zn", "Zn", "Zn", "S", "S", "S", "S", "Zn", "Zn", "Zn", "Zn", "Zn", "Zn", "S", "S", "Zn", "Zn", "S", "S", "Zn", "Zn", "Zn", "Zn", "S", "S", "S", "S", "S", "S", "S", "S", "Ti", "Ti", "Al", "Ti", "Ti", "Ti", "Al", "Ti", "Ti", "Ti", "Ti", "Al", "Al", "Ti", "Ti", "Al", "Al", "Al", "Al", "Ti", "Al", "Ti", "Al", "Ti", "Al", "Ti", "Al", "Ti", "Al", "Ti", "Al", "Ti", "Al", "Ti", "Al", "Ti", "Al", "Ti", "Al", "Ti", "Al", "Ti", "Al"], "cartesian_positions_angstrom": [[-10.942, 4.088, -18.738], [-0.774, 4.093, -18.664], [-5.879, 4.085, -18.721], [-5.91, 1.398, -18.666], [-10.972, 1.399, -18.666], [-0.81, 1.402, -18.605], [-13.494, 2.75, -18.672], [-13.502, 5.437, -18.669], [-3.354, 2.748, -18.681], [-3.363, 5.434, -18.676], [-8.44, 5.432, -18.688], [-8.432, 2.748, -18.704], [-12.544, 4.087, -16.506], [-2.368, 4.097, -16.446], [-2.493, 1.403, -16.424], [-12.656, 1.399, -16.425], [-7.495, 4.093, -16.459], [-7.619, 1.399, -16.441], [-10.069, 5.437, -16.33], [-10.074, 2.733, -16.31], [-4.979, 2.735, -16.299], [-4.977, 5.447, -16.288], [-15.092, 2.738, -16.244], [-15.098, 5.462, -16.241], [-3.879, 4.086, -14.703], [-1.057, 1.412, -14.65], [-6.163, 1.396, -14.692], [-13.952, 4.11, -14.596], [-8.997, 4.079, -14.629], [-11.276, 1.409, -14.573], [-11.51, 4.411, -14.031], [-11.43, 4.012, -11.666], [-0.052, 4.156, -11.532], [-7.563, 4.159, -11.544], [-3.809, 4.153, -11.463], [-9.421, 3.022, -11.112], [-13.437, 3.024, -11.086], [-5.689, 3.043, -10.989], [-1.932, 3.044, -10.986], [-11.427, 5.414, -9.655], [-13.336, 1.34, -9.569], [-9.518, 1.342, -9.584], [-0.023, 5.371, -9.57], [-1.902, 1.352, -9.476], [-5.713, 1.351, -9.478], [-7.592, 5.369, -9.579], [-3.807, 5.383, -9.528], [-13.328, 2.693, -7.618], [-9.525, 2.69, -7.628], [-1.903, 2.706, -7.567], [-5.715, 2.706, -7.569], [-11.426, 4.061, -7.722], [-15.226, 4.05, -7.632], [-7.631, 4.052, -7.637], [-3.809, 4.053, -7.596], [-13.32, 1.347, -5.729], [-9.537, 1.349, -5.733], [-5.724, 1.34, -5.699], [-1.896, 1.339, -5.697], [-11.427, -0.02, -5.738], [-7.629, -0.003, -5.711], [-3.811, 0.007, -5.694], [0.01, -0.002, -5.709], [-11.43, 4.041, -3.81], [-7.62, 4.041, -3.81], [-3.81, 4.041, -3.81], [0.0, 4.041, -3.81], [-9.525, 2.694, -3.81], [-5.715, 2.694, -3.81], [-1.905, 2.694, -3.81], [-13.335, 2.694, -3.81], [-9.525, 1.347, -1.905], [-5.715, 1.347, -1.905], [-1.905, 1.347, -1.905], [-13.335, 1.347, -1.905], [-7.62, 0.0, -1.905], [-3.81, 0.0, -1.905], [0.0, 0.0, -1.905], [-11.43, 0.0, -1.905], [-7.62, 4.041, 0.0], [-3.81, 4.041, 0.0], [0.0, 4.041, 0.0], [-11.43, 4.041, 0.0], [-5.715, 2.694, 0.0], [-1.905, 2.694, 0.0], [-13.335, 2.694, 0.0], [-9.525, 2.694, 0.0], [-5.715, 1.347, 1.905], [-1.905, 1.347, 1.905], [-13.335, 1.347, 1.905], [-9.525, 1.347, 1.905], [-3.81, 0.0, 1.905], [0.0, 0.0, 1.905], [-11.43, 0.0, 1.905], [-7.62, 0.0, 1.905], [-3.81, 4.041, 3.81], [0.0, 4.041, 3.81], [-11.43, 4.041, 3.81], [-7.62, 4.041, 3.81], [-1.905, 2.694, 3.81], [-13.335, 2.694, 3.81], [-9.525, 2.694, 3.81], [-5.715, 2.694, 3.81], [-1.893, 1.342, 5.717], [-13.334, 1.342, 5.738], [-9.537, 1.34, 5.729], [-5.716, 1.333, 5.696], [0.008, -0.018, 5.721], [-11.436, -0.022, 5.723], [-7.63, -0.003, 5.696], [-3.801, -0.004, 5.7], [-7.632, 4.036, 7.629], [-11.441, 4.035, 7.692], [-3.802, 4.049, 7.64], [0.018, 4.045, 7.69], [-5.708, 2.714, 7.539], [-9.538, 2.684, 7.61], [-1.892, 2.714, 7.575], [-13.337, 2.67, 7.632], [-7.609, 5.423, 9.479], [-11.445, 5.364, 9.595], [-5.704, 1.362, 9.434], [-1.878, 1.336, 9.47], [-3.798, 5.413, 9.532], [0.008, 5.375, 9.611], [-9.546, 1.321, 9.541], [-13.337, 1.335, 9.58], [-9.517, 2.736, 11.329], [-5.602, 2.799, 11.212], [-13.433, 2.686, 11.434], [-2.014, 2.6, 11.329], [-7.623, 4.076, 11.476], [-11.445, 4.014, 11.656], [-3.736, 4.165, 11.526], [-0.088, 4.086, 11.658], [-5.499, 1.356, 13.028], [-13.395, 1.263, 13.302], [-9.42, 1.307, 13.347], [-2.038, 1.512, 13.341], [-7.45, 5.421, 13.61], [-7.385, 2.783, 13.675], [-14.515, 4.624, 13.884], [-11.414, 2.498, 13.788], [-11.396, 5.184, 13.884], [-2.199, 4.329, 13.74], [-4.968, 4.295, 13.954], [-3.848, 1.61, 14.922], [-8.73, 1.617, 15.872], [-13.648, 1.645, 15.836], [-8.68, 4.316, 16.018], [-0.973, 0.283, 15.97], [-0.97, 3.018, 15.964], [-13.569, 4.348, 16.241], [-3.511, 4.352, 16.121], [-6.122, 0.294, 16.11], [-6.104, 3.008, 16.13], [-11.142, 3.162, 16.254], [-11.177, 0.479, 16.36], [-0.059, 4.354, 18.39], [-12.716, 0.344, 18.479], [-10.146, 4.415, 18.498], [-7.608, 0.341, 18.359], [-5.085, 4.355, 18.43], [-2.526, 0.316, 18.351], [0.012, 1.664, 18.27], [-12.694, 3.011, 18.45], [-10.089, 1.725, 18.499], [-7.608, 3.023, 18.362], [-4.996, 1.657, 18.295], [-2.522, 3.006, 18.347], [-1.57, 4.368, 20.73], [-14.282, 0.334, 20.721], [-11.712, 4.378, 20.792], [-9.174, 0.348, 20.773], [-6.65, 4.382, 20.716], [-4.103, 0.332, 20.701], [-1.569, 1.671, 20.644], [-14.273, 3.02, 20.711], [-11.716, 1.683, 20.761], [-9.167, 3.04, 20.767], [-6.635, 1.682, 20.679], [-4.097, 3.018, 20.694]]}, "structure_relaxed_in_r2scan": {"lattice_angstrom": [[0.0, 5.388, 0.0], [-15.24, 0.0, 0.0], [5.226, -1.057, 41.7]], "species": ["Al", "Al", "Al", "Al", "Al", "Al", "Ti", "Ti", "Ti", "Ti", "Ti", "Ti", "Al", "Al", "Al", "Al", "Al", "Al", "Ti", "Ti", "Ti", "Ti", "Ti", "Ti", "S", "S", "S", "S", "S", "S", "Zn", "S", "S", "S", "S", "Zn", "Zn", "Zn", "Zn", "Zn", "S", "S", "Zn", "S", "S", "Zn", "Zn", "Zn", "Zn", "Zn", "Zn", "S", "S", "S", "S", "S", "S", "S", "S", "Zn", "Zn", "Zn", "Zn", "S", "S", "S", "S", "Zn", "Zn", "Zn", "Zn", "S", "S", "S", "S", "Zn", "Zn", "Zn", "Zn", "S", "S", "S", "S", "Zn", "Zn", "Zn", "Zn", "S", "S", "S", "S", "Zn", "Zn", "Zn", "Zn", "S", "S", "S", "S", "Zn", "Zn", "Zn", "Zn", "S", "S", "S", "S", "Zn", "Zn", "Zn", "Zn", "S", "S", "S", "S", "Zn", "Zn", "Zn", "Zn", "Zn", "Zn", "S", "S", "Zn", "Zn", "S", "S", "Zn", "Zn", "Zn", "Zn", "S", "S", "S", "S", "S", "S", "S", "S", "Ti", "Ti", "Al", "Ti", "Ti", "Ti", "Al", "Ti", "Ti", "Ti", "Ti", "Al", "Al", "Ti", "Ti", "Al", "Al", "Al", "Al", "Ti", "Al", "Ti", "Al", "Ti", "Al", "Ti", "Al", "Ti", "Al", "Ti", "Al", "Ti", "Al", "Ti", "Al", "Ti", "Al", "Ti", "Al", "Ti", "Al", "Ti", "Al"], "cartesian_positions_angstrom": [[-10.949, 4.098, -18.708], [-0.782, 4.098, -18.62], [-5.89, 4.089, -18.696], [-5.91, 1.408, -18.67], [-10.969, 1.415, -18.656], [-0.801, 1.413, -18.597], [-13.477, 2.778, -18.659], [-13.512, 5.458, -18.635], [-3.344, 2.754, -18.674], [-3.372, 5.438, -18.67], [-8.441, 5.441, -18.679], [-8.421, 2.76, -18.693], [-12.587, 4.105, -16.472], [-2.407, 4.099, -16.422], [-2.498, 1.403, -16.412], [-12.675, 1.411, -16.386], [-7.513, 4.107, -16.452], [-7.633, 1.411, -16.413], [-10.089, 5.447, -16.313], [-10.098, 2.768, -16.3], [-4.987, 2.76, -16.343], [-4.994, 5.441, -16.282], [-15.108, 2.753, -16.262], [-15.124, 5.453, -16.21], [-3.892, 4.09, -14.679], [-1.083, 1.437, -14.636], [-6.152, 1.426, -14.694], [-13.998, 4.097, -14.567], [-8.93, 4.099, -14.608], [-11.29, 1.435, -14.561], [-11.434, 4.314, -14.132], [-11.422, 4.016, -11.681], [-0.044, 4.141, -11.526], [-7.559, 4.145, -11.531], [-3.804, 4.136, -11.454], [-9.428, 3.003, -11.137], [-13.413, 3.002, -11.13], [-5.686, 3.017, -11.012], [-1.922, 3.014, -11.018], [-11.422, 5.401, -9.702], [-13.329, 1.334, -9.573], [-9.518, 1.336, -9.577], [-0.018, 5.363, -9.585], [-1.9, 1.338, -9.472], [-5.71, 1.338, -9.47], [-7.592, 5.36, -9.588], [-3.805, 5.372, -9.537], [-13.323, 2.687, -7.635], [-9.529, 2.686, -7.638], [-1.899, 2.702, -7.579], [-5.715, 2.702, -7.578], [-11.426, 4.061, -7.727], [-15.222, 4.046, -7.627], [-7.632, 4.046, -7.627], [-3.807, 4.046, -7.588], [-13.319, 1.348, -5.729], [-9.536, 1.349, -5.73], [-5.723, 1.34, -5.696], [-1.894, 1.34, -5.697], [-11.427, -0.025, -5.758], [-7.629, -0.004, -5.723], [-3.809, 0.007, -5.707], [0.012, -0.003, -5.723], [-11.43, 4.041, -3.81], [-7.62, 4.041, -3.81], [-3.81, 4.041, -3.81], [0.0, 4.041, -3.81], [-9.525, 2.694, -3.81], [-5.715, 2.694, -3.81], [-1.905, 2.694, -3.81], [-13.335, 2.694, -3.81], [-9.525, 1.347, -1.905], [-5.715, 1.347, -1.905], [-1.905, 1.347, -1.905], [-13.335, 1.347, -1.905], [-7.62, 0.0, -1.905], [-3.81, 0.0, -1.905], [0.0, 0.0, -1.905], [-11.43, 0.0, -1.905], [-7.62, 4.041, 0.0], [-3.81, 4.041, 0.0], [0.0, 4.041, 0.0], [-11.43, 4.041, 0.0], [-5.715, 2.694, 0.0], [-1.905, 2.694, 0.0], [-13.335, 2.694, 0.0], [-9.525, 2.694, 0.0], [-5.715, 1.347, 1.905], [-1.905, 1.347, 1.905], [-13.335, 1.347, 1.905], [-9.525, 1.347, 1.905], [-3.81, 0.0, 1.905], [0.0, 0.0, 1.905], [-11.43, 0.0, 1.905], [-7.62, 0.0, 1.905], [-3.81, 4.041, 3.81], [0.0, 4.041, 3.81], [-11.43, 4.041, 3.81], [-7.62, 4.041, 3.81], [-1.905, 2.694, 3.81], [-13.335, 2.694, 3.81], [-9.525, 2.694, 3.81], [-5.715, 2.694, 3.81], [-1.89, 1.339, 5.702], [-13.326, 1.34, 5.722], [-9.534, 1.342, 5.726], [-5.719, 1.331, 5.687], [0.014, -0.015, 5.736], [-11.428, -0.024, 5.742], [-7.633, -0.007, 5.716], [-3.803, 0.002, 5.71], [-7.63, 4.025, 7.621], [-11.431, 4.028, 7.68], [-3.802, 4.043, 7.614], [0.025, 4.045, 7.675], [-5.709, 2.703, 7.552], [-9.534, 2.669, 7.641], [-1.886, 2.722, 7.568], [-13.33, 2.667, 7.631], [-7.605, 5.393, 9.512], [-11.43, 5.343, 9.626], [-5.7, 1.34, 9.424], [-1.867, 1.334, 9.433], [-3.784, 5.407, 9.523], [0.013, 5.37, 9.628], [-9.532, 1.308, 9.556], [-13.326, 1.326, 9.55], [-9.505, 2.708, 11.41], [-5.583, 2.783, 11.232], [-13.435, 2.717, 11.407], [-1.986, 2.581, 11.312], [-7.593, 4.03, 11.447], [-11.45, 3.997, 11.62], [-3.707, 4.139, 11.47], [-0.079, 4.105, 11.637], [-5.45, 1.288, 12.995], [-13.321, 1.294, 13.217], [-9.342, 1.223, 13.309], [-2.0, 1.503, 13.309], [-7.4, 5.328, 13.656], [-7.33, 2.712, 13.731], [-14.506, 4.772, 13.879], [-11.28, 2.412, 13.883], [-11.38, 5.125, 13.903], [-2.153, 4.32, 13.716], [-4.942, 4.254, 13.949], [-3.814, 1.625, 14.871], [-8.766, 1.589, 15.821], [-13.645, 1.649, 15.777], [-8.69, 4.299, 15.973], [-0.958, 0.292, 15.968], [-0.973, 3.024, 15.985], [-13.584, 4.353, 16.226], [-3.489, 4.373, 16.13], [-6.112, 0.329, 16.115], [-6.076, 3.032, 16.14], [-11.144, 3.171, 16.289], [-11.187, 0.499, 16.332], [-0.135, 4.364, 18.374], [-12.728, 0.356, 18.466], [-10.19, 4.436, 18.498], [-7.633, 0.346, 18.332], [-5.136, 4.367, 18.436], [-2.547, 0.328, 18.351], [0.024, 1.669, 18.257], [-12.712, 3.025, 18.446], [-10.089, 1.741, 18.496], [-7.626, 3.031, 18.341], [-4.986, 1.665, 18.302], [-2.549, 3.016, 18.346], [-1.6, 4.377, 20.738], [-14.323, 0.344, 20.692], [-11.733, 4.387, 20.807], [-9.213, 0.368, 20.754], [-6.686, 4.392, 20.736], [-4.149, 0.342, 20.689], [-1.623, 1.684, 20.607], [-14.321, 3.031, 20.686], [-11.766, 1.7, 20.736], [-9.214, 3.061, 20.757], [-6.688, 1.696, 20.643], [-4.148, 3.031, 20.685]]}}, {"contact_face": "(100)", "contact_strains_percent": [0.7, -5.4], "area_angstrom2": 61.6, "formula": "Al25S42Ti27Zn34", "electron_barrier_eV": 1.07, "hole_barrier_eV": 2.29, "interface_energy_J_per_m2": 0.35, "k_mesh": [6, 2, 1], "largest_force_eV_per_angstrom": 0.1, "relaxation_settled": true, "thickest_mixed_layer_angstrom": 1.4, "contact_atoms": 52, "contact_atoms_over_3.6_angstrom_from_the_semiconductors": 26, "structure_from_the_learned_potential": {"lattice_angstrom": [[0.0, 5.388, 0.0], [-11.43, 0.0, 0.0], [5.0, 0.157, 37.576]], "species": ["Al", "Al", "Al", "Al", "Ti", "Ti", "Ti", "Ti", "Al", "S", "Al", "Ti", "Al", "Ti", "Ti", "Ti", "S", "S", "S", "S", "S", "S", "Zn", "Zn", "Zn", "Zn", "Zn", "Zn", "S", "S", "S", "S", "S", "S", "Zn", "Zn", "Zn", "S", "S", "S", "Zn", "Zn", "Zn", "S", "S", "S", "Zn", "Zn", "Zn", "S", "S", "S", "Zn", "Zn", "Zn", "S", "S", "S", "Zn", "Zn", "Zn", "S", "S", "S", "Zn", "Zn", "Zn", "S", "S", "S", "Zn", "Zn", "Zn", "S", "S", "S", "Zn", "Zn", "Zn", "Zn", "Zn", "Zn", "S", "S", "S", "S", "S", "S", "Al", "Ti", "Ti", "Ti", "Zn", "S", "Al", "S", "Ti", "Ti", "Ti", "Ti", "Al", "Al", "Al", "Al", "Ti", "Al", "Ti", "Al", "Ti", "Al", "Ti", "Al", "Ti", "Al", "Ti", "Al", "Ti", "Al", "Ti", "Al", "Ti", "Al", "Ti", "Al", "Ti", "Al", "Ti", "Al"], "cartesian_positions_angstrom": [[-7.14, 1.813, -14.841], [-1.572, 1.607, -14.866], [-10.188, 4.314, -14.8], [-4.465, 4.322, -14.746], [-1.603, 4.297, -14.81], [-9.993, 1.623, -14.638], [-4.44, 1.609, -14.668], [-7.31, 4.506, -14.468], [-0.199, 2.967, -12.98], [-8.303, 0.869, -12.976], [-2.983, 5.539, -12.888], [-0.269, 0.344, -12.806], [-5.64, 2.993, -12.734], [-2.83, 2.775, -12.68], [-5.834, 0.332, -12.395], [-9.316, 2.499, -11.656], [-7.405, 3.852, -11.475], [-4.12, 4.227, -11.265], [-10.886, 4.212, -11.15], [-1.928, 1.468, -9.675], [-5.72, 1.324, -9.714], [-9.459, 1.386, -9.51], [-7.564, 5.384, -9.468], [-0.063, 0.184, -9.303], [-3.775, 5.541, -9.281], [-5.728, 2.656, -7.744], [-1.9, 2.685, -7.677], [-9.517, 2.749, -7.59], [-0.01, 4.063, -7.576], [-7.599, 4.039, -7.62], [-3.817, 4.01, -7.588], [-1.914, 1.359, -5.742], [-9.517, 1.353, -5.728], [-5.71, 1.368, -5.77], [-11.439, 0.024, -5.672], [-7.599, 0.012, -5.701], [-3.817, -0.001, -5.696], [-11.43, 4.041, -3.81], [-7.62, 4.041, -3.81], [-3.81, 4.041, -3.81], [-9.525, 2.694, -3.81], [-5.715, 2.694, -3.81], [-1.905, 2.694, -3.81], [-9.525, 1.347, -1.905], [-5.715, 1.347, -1.905], [-1.905, 1.347, -1.905], [-7.62, 0.0, -1.905], [-3.81, 0.0, -1.905], [-11.43, 0.0, -1.905], [-7.62, 4.041, 0.0], [-3.81, 4.041, 0.0], [-11.43, 4.041, 0.0], [-5.715, 2.694, 0.0], [-1.905, 2.694, 0.0], [-9.525, 2.694, 0.0], [-5.715, 1.347, 1.905], [-1.905, 1.347, 1.905], [-9.525, 1.347, 1.905], [-3.81, 0.0, 1.905], [-11.43, 0.0, 1.905], [-7.62, 0.0, 1.905], [-3.81, 4.041, 3.81], [-11.43, 4.041, 3.81], [-7.62, 4.041, 3.81], [-1.905, 2.694, 3.81], [-9.525, 2.694, 3.81], [-5.715, 2.694, 3.81], [-1.897, 1.367, 5.738], [-9.512, 1.362, 5.76], [-5.732, 1.355, 5.754], [-11.424, 0.024, 5.673], [-7.625, -0.01, 5.728], [-3.804, 0.029, 5.67], [-3.812, 4.023, 7.525], [-11.405, 4.043, 7.552], [-7.633, 4.043, 7.684], [-9.514, 2.685, 7.696], [-5.727, 2.7, 7.667], [-1.89, 2.693, 7.689], [-11.408, 0.209, 9.231], [-3.713, 5.476, 9.323], [-7.765, 5.378, 9.562], [-5.807, 1.236, 9.614], [-1.88, 1.388, 9.631], [-9.511, 1.495, 9.735], [-4.17, 3.707, 10.794], [-11.307, 4.12, 11.068], [-7.569, 3.997, 11.611], [-5.914, 2.361, 11.749], [-9.615, 2.724, 12.123], [-5.415, 5.107, 12.31], [-0.728, 0.5, 12.574], [-3.306, 3.256, 12.807], [-3.214, 0.77, 12.852], [-0.798, 3.202, 12.923], [-9.537, 0.566, 13.094], [-7.891, 4.407, 14.283], [-5.091, 1.7, 14.382], [-2.259, 4.62, 14.682], [-10.841, 1.862, 14.704], [-7.905, 1.78, 14.641], [-10.857, 4.515, 14.78], [-5.159, 4.393, 14.814], [-2.204, 1.913, 14.878], [-6.589, 0.423, 16.68], [-3.749, 0.477, 16.71], [-3.716, 3.155, 16.763], [-0.82, 3.216, 16.759], [-0.819, 0.512, 16.777], [-9.355, 0.465, 16.679], [-9.352, 3.173, 16.678], [-6.558, 3.112, 16.639], [-7.982, 4.488, 18.763], [-5.133, 4.497, 18.754], [-5.123, 1.801, 18.775], [-2.268, 1.857, 18.78], [-2.285, 4.553, 18.759], [-10.826, 4.516, 18.746], [-10.811, 1.819, 18.744], [-7.968, 1.794, 18.727], [-9.434, 3.116, 20.758], [-6.526, 3.138, 20.803], [-6.54, 0.456, 20.763], [-3.666, 0.499, 20.827], [-3.666, 3.21, 20.844], [-0.829, 3.209, 20.791], [-0.857, 0.494, 20.786], [-9.443, 0.432, 20.778]]}, "structure_relaxed_in_r2scan": {"lattice_angstrom": [[0.0, 5.388, 0.0], [-11.43, 0.0, 0.0], [5.009, 0.15, 37.594]], "species": ["Al", "Al", "Al", "Al", "Ti", "Ti", "Ti", "Ti", "Al", "S", "Al", "Ti", "Al", "Ti", "Ti", "Ti", "S", "S", "S", "S", "S", "S", "Zn", "Zn", "Zn", "Zn", "Zn", "Zn", "S", "S", "S", "S", "S", "S", "Zn", "Zn", "Zn", "S", "S", "S", "Zn", "Zn", "Zn", "S", "S", "S", "Zn", "Zn", "Zn", "S", "S", "S", "Zn", "Zn", "Zn", "S", "S", "S", "Zn", "Zn", "Zn", "S", "S", "S", "Zn", "Zn", "Zn", "S", "S", "S", "Zn", "Zn", "Zn", "S", "S", "S", "Zn", "Zn", "Zn", "Zn", "Zn", "Zn", "S", "S", "S", "S", "S", "S", "Al", "Ti", "Ti", "Ti", "Zn", "S", "Al", "S", "Ti", "Ti", "Ti", "Ti", "Al", "Al", "Al", "Al", "Ti", "Al", "Ti", "Al", "Ti", "Al", "Ti", "Al", "Ti", "Al", "Ti", "Al", "Ti", "Al", "Ti", "Al", "Ti", "Al", "Ti", "Al", "Ti", "Al", "Ti", "Al"], "cartesian_positions_angstrom": [[-7.173, 1.854, -14.853], [-1.599, 1.591, -14.856], [-10.198, 4.292, -14.784], [-4.478, 4.34, -14.773], [-1.639, 4.284, -14.812], [-9.993, 1.612, -14.626], [-4.472, 1.627, -14.662], [-7.314, 4.553, -14.64], [-0.222, 2.934, -12.966], [-8.3, 0.776, -13.046], [-3.023, 5.538, -12.881], [-0.329, 0.284, -12.817], [-5.702, 3.071, -12.744], [-2.872, 2.774, -12.661], [-5.906, 0.377, -12.422], [-9.222, 2.492, -11.749], [-7.369, 3.865, -11.278], [-4.144, 4.253, -11.269], [-10.852, 4.179, -11.181], [-1.908, 1.464, -9.7], [-5.698, 1.349, -9.652], [-9.447, 1.381, -9.553], [-7.536, 5.393, -9.416], [-0.041, 0.176, -9.347], [-3.762, 5.555, -9.276], [-5.718, 2.674, -7.72], [-1.889, 2.676, -7.704], [-9.506, 2.734, -7.632], [0.004, 4.059, -7.594], [-7.601, 4.036, -7.565], [-3.797, 4.014, -7.579], [-1.901, 1.362, -5.74], [-9.523, 1.359, -5.731], [-5.701, 1.367, -5.746], [-11.434, 0.016, -5.69], [-7.602, 0.029, -5.689], [-3.805, 0.005, -5.699], [-11.43, 4.041, -3.81], [-7.62, 4.041, -3.81], [-3.81, 4.041, -3.81], [-9.525, 2.694, -3.81], [-5.715, 2.694, -3.81], [-1.905, 2.694, -3.81], [-9.525, 1.347, -1.905], [-5.715, 1.347, -1.905], [-1.905, 1.347, -1.905], [-7.62, 0.0, -1.905], [-3.81, 0.0, -1.905], [-11.43, 0.0, -1.905], [-7.62, 4.041, 0.0], [-3.81, 4.041, 0.0], [-11.43, 4.041, 0.0], [-5.715, 2.694, 0.0], [-1.905, 2.694, 0.0], [-9.525, 2.694, 0.0], [-5.715, 1.347, 1.905], [-1.905, 1.347, 1.905], [-9.525, 1.347, 1.905], [-3.81, 0.0, 1.905], [-11.43, 0.0, 1.905], [-7.62, 0.0, 1.905], [-3.81, 4.041, 3.81], [-11.43, 4.041, 3.81], [-7.62, 4.041, 3.81], [-1.905, 2.694, 3.81], [-9.525, 2.694, 3.81], [-5.715, 2.694, 3.81], [-1.887, 1.369, 5.736], [-9.509, 1.356, 5.744], [-5.715, 1.353, 5.739], [-11.421, 0.017, 5.68], [-7.616, -0.005, 5.725], [-3.788, 0.03, 5.672], [-3.789, 4.022, 7.52], [-11.384, 4.038, 7.554], [-7.613, 4.035, 7.653], [-9.493, 2.671, 7.695], [-5.703, 2.702, 7.661], [-1.867, 2.689, 7.708], [-11.369, 0.204, 9.252], [-3.699, 5.466, 9.334], [-7.741, 5.366, 9.538], [-5.789, 1.25, 9.581], [-1.856, 1.373, 9.64], [-9.477, 1.482, 9.709], [-4.138, 3.701, 10.817], [-11.304, 4.083, 11.073], [-7.536, 4.064, 11.609], [-5.939, 2.385, 11.712], [-9.561, 2.773, 12.236], [-5.379, 5.116, 12.327], [-0.729, 0.501, 12.525], [-3.384, 3.246, 12.883], [-3.196, 0.768, 12.891], [-0.845, 3.205, 12.909], [-9.61, 0.579, 13.105], [-7.945, 4.391, 14.27], [-5.128, 1.691, 14.357], [-2.226, 4.627, 14.7], [-10.909, 1.88, 14.715], [-7.954, 1.787, 14.641], [-10.866, 4.524, 14.782], [-5.165, 4.374, 14.818], [-2.235, 1.924, 14.884], [-6.61, 0.393, 16.651], [-3.758, 0.487, 16.718], [-3.739, 3.178, 16.773], [-0.84, 3.229, 16.788], [-0.827, 0.522, 16.787], [-9.386, 0.466, 16.688], [-9.37, 3.166, 16.676], [-6.573, 3.094, 16.647], [-7.983, 4.484, 18.767], [-5.156, 4.497, 18.755], [-5.154, 1.803, 18.771], [-2.286, 1.874, 18.781], [-2.301, 4.578, 18.763], [-10.835, 4.519, 18.754], [-10.812, 1.821, 18.756], [-7.976, 1.784, 18.718], [-9.424, 3.103, 20.766], [-6.544, 3.123, 20.819], [-6.562, 0.438, 20.8], [-3.688, 0.516, 20.808], [-3.696, 3.221, 20.823], [-0.831, 3.23, 20.784], [-0.859, 0.537, 20.777], [-9.443, 0.43, 20.782]]}}], "notes_on_the_results": {"notes": ["in cells 1, 2, 3 and 4 the two interfaces together are rich in the semiconductor's anions, as the search could choose among a face's endings and add atoms; a real contact with fewer to draw on could have another barrier", "a negative interface energy may mean that the two crystals gain by reacting, or may come from where a free chemical potential was put in its range. The barrier is that of the arrangements found, and another search could give a different one", "the search could add or remove atoms at the chemical potentials given, as if from a reservoir, and the interface energy includes what that gained; had the two crystals been their only source, with pure elements left over, the same cells would give 1.35 J/m², or less if those elements reacted in turn", "the calculated gap is 0.2 to 0.4 eV narrower than the measured one"]}, "run_times": ["structure search with the learned potential PET-MAD, 5 runs (88 to 182 atoms): 483 to 896 s each on 16 vCPUs (AMD EPYC).", "r²SCAN relaxation in our DFT code, 4 runs (88 to 182 atoms): 257 to 510 s each on 16 vCPUs (AMD EPYC, Intel Xeon).", "r²SCAN single point in our DFT code (138 atoms): 1,124 s on 16 vCPUs (Intel Xeon).", "r²SCAN single point in our DFT code, 3 runs (88 to 182 atoms): 156 to 796 s each on 16 vCPUs (Intel Xeon)."]}